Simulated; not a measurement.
{"formula": "Mg9Si5", "space_group": "R-3c", "property": "relaxed structure and formation energy", "method": {"name": "r²SCAN", "program": "dft", "known_error": "On alloys and other crystals with few anions or none in our tests, it missed measured formation enthalpies by 0.05 eV per atom and volumes by 1.5% on average. Its competing phases and elements may have used any of our builds. Put on one zero, their energies agreed within 0.13 meV per atom in nine of ten, but about one magnetic run in fifty ended in another state."}, "notes": ["A learned potential took the relaxation's first steps, and DFT finished it. No distortion of lower symmetry was looked for, except any that an order of spins or orbitals brings, so the crystal may be unstable against one.", "The hull is built from a list of measured and predicted phases of these elements, in the same method. Most of those were relaxed by a learned potential and then loosely by DFT, which in a few left the potential's cell as it was.", "A label such as Mg1 counts that element's sites, in the structure's order.", "The formation energy is relative to hcp Mg and diamond Si.", "The relaxed crystal is itself among the listed phases, one from the Materials Project."], "caution": "Some of these results are doubtful; see the notes after them.", "values": {"formation_energy_eV_per_atom": -0.106, "energy_above_hull_meV_per_atom": 91, "cohesive_energy_eV_per_atom": 2.87, "band_gap_eV": 0.0, "states_at_fermi_level_per_eV_per_atom": 0.04, "unenhanced_sommerfeld_coefficient_mJ_per_K2_per_mol_of_atoms": 0.1, "density_g_per_cm3": 2.21, "volume_Å3_per_atom": 19.27, "magnetic_order": "none", "dimensions_of_bonding": 3, "is_polar": false, "nearest_neighbours_Å": {"Mg–Si": 2.69}, "neighbours": {"Mg1": "4 Si (2 at 2.72 and 2 at 2.75 Å) and 8 Mg at 3.03 to 3.30 Å", "Mg2": "5 Si at 2.69 to 3.08 Å and 8 Mg at 3.03 to 3.37 Å", "Si1": "6 Mg at 2.69 Å and 2 Si at 2.92 Å", "Si2": "9 Mg (3 at 2.72, 3 at 2.86 and 3 at 3.08 Å) and 1 Si at 2.92 Å", "Si3": "9 Mg (3 at 2.75, 3 at 2.82 and 3 at 2.83 Å) [tricapped trigonal prism]"}, "lowest_mixture_of_other_formulas": [{"formula": "Mg2Si", "space_group": "Fm-3m", "share_of_atoms": 0.964, "formation_energy_eV_per_atom": -0.204, "structure_is_from": "the Materials Project"}, {"formula": "Si", "share_of_atoms": 0.036}], "energy_above_that_mixture_meV_per_atom": 91}, "structure": {"cell": {"a": 7.149, "c": 36.581}, "sites": [["Mg", "18e", 0.2536, 0, 0.25], ["Mg", "36f", 0.0369, 0.2888, 0.1372], ["Si", "6b", 0, 0, 0], ["Si", "12c", 0, 0, 0.0799], ["Si", "12c", 0, 0, 0.1933]], "relaxed_in": "r²SCAN", "before_relaxation": {"source": "a calculated one from the Materials Project", "space_group": "R-3c", "cell": {"a": 7.189, "c": 36.421}, "sites": [["Mg", "18e", 0.2544, 0, 0.25], ["Mg", "36f", 0.0377, 0.2885, 0.1371], ["Si", "6b", 0, 0, 0], ["Si", "12c", 0, 0, 0.0787], ["Si", "12c", 0, 0, 0.1933]]}}, "notes_on_the_results": {"notes": ["The states at the Fermi level are averaged over about 0.1 eV. Its bands overlap so little that this average may be what gives it most of them, so they and the Sommerfeld coefficient are only rough.", "Another structure of this formula, one from the Materials Project in space group P6_3/m, lies 21 meV per atom below the crystal. That structure has a formation energy of −0.127 eV per atom and 19.4 Å³ per atom, and is listed with 28 atoms in its primitive cell. On its own mesh of k-points, that structure's gap is 0.2 eV in r²SCAN (a full calculation, which looks between those k-points, may find it up to 1 eV narrower, or closed). The Materials Project or the COD lists a sample in that space group.", "No moments survive from a start with parallel spins.", "It has no gap, as the valence and conduction bands overlap, by at least 0.10 eV.", "Its bands, in r²SCAN, touch or overlap only slightly, and that functional can close a real gap."]}, "run_times": {"relaxation_and_ground_state": ["The learned potential PET-MAD, first guess at the structure, which DFT may not use (28 atoms): 13 s on 4 vCPUs (AMD EPYC).", "r²SCAN single point, 2 runs (28 atoms): 9 s (36 k-points, light settings) and 30 s (25 k-points, spin-polarised) on 4 vCPUs (Intel Xeon).", "r²SCAN single point, 3 runs (28 atoms): from 7 s (81 k-points) to 17 s (36 k-points, spin-polarised, light settings) on 16 vCPUs (Intel Xeon), summing to 37 s.", "r²SCAN relaxation (28 atoms, 32 k-points, 5 steps): 11 s on 16 vCPUs (Intel Xeon).", "r²SCAN single point with band energies, 4 runs (28 atoms, 108 k-points): from 8 s (bands at 22 k-points) to 49 s (bands at 157 k-points) on 16 vCPUs, summing to 85 s.", "Together these used 39 vCPU-minutes."]}}